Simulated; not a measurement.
{"formula": "(NH4)2VO(P2O7)", "space_group": "P4bm", "property": "piezoelectric response", "method": {"name": "r²SCAN+U+rVV10 (U = 1 eV on V), from the Berry phases and stresses of strained cells, the Born charges and the vibrations at Γ, at 0 K", "program": "dft", "known_error": "In our tests of r²SCAN on three crystals like wurtzite, d₃₃ was 2 to 20% from the measured one, and a soft crystal's coefficients, or those whose electrons' and atoms' parts largely cancel, can be much further off; none of those tests was on a magnet."}, "notes": ["The remaining notes are on the crystal's structure and ground state.", "r²SCAN+U+rVV10 can choose the wrong magnetic order, or give one to a crystal that really has none.", "A U can give moments to a compound with one d electron that really has none, as it does the metal SrVO₃, and VO₂, whose ions really pair."], "structure": {"cell": {"a": 8.354, "c": 5.569}, "sites": [["N", "4c", 0.1687, 0.6687, 0], ["H", "4c", 0.1841, 0.6841, 0.1796], ["H", "4c", 0.2457, 0.7457, -0.0909], ["H", "8d", 0.0524, 0.6911, 0.9506], ["V", "2a", 0, 0, 0.4861], ["P", "4c", 0.3714, 0.8714, 0.4971], ["O", "2a", 0, 0, 0.7709], ["O", "2b", 0.5, 0, 0.3991], ["O", "4c", 0.3715, 0.8715, 0.7668], ["O", "8d", 0.076, 0.214, 0.3834]], "relaxed_in": "r²SCAN+U+rVV10 (U = 1 eV on V)", "starting_structure": "a calculated one from the Materials Project"}, "values": {"largest_longitudinal_e_C_per_m2": null, "largest_longitudinal_d_pC_per_N": null, "largest_shear_d_pC_per_N": null, "size_of_hydrostatic_d_pC_per_N": null, "largest_longitudinal_g_mV_m_per_N": null, "largest_thickness_coupling_k2_percent": null, "largest_shear_thickness_coupling_k2_percent": null, "largest_clamped_film_e31f_C_per_m2": null, "largest_harvesting_figure_GPa": null, "e_C_per_m2": null, "d_pC_per_N": null}, "ground_state": {"method": "r²SCAN+U+rVV10", "program": "dft", "energy_above_hull_meV_per_atom": 14, "magnetic_order": "antiferromagnetic"}, "notes_on_the_results": {"notes": ["No reliable coefficients were found. A vibration at Γ is imaginary, at 192i cm⁻¹, so in r²SCAN+U+rVV10 the crystal would distort, unless zero-point motion or heat holds it. The response to a strain is given only at a minimum. That vibration's kinetic energy is 95% H. Moving the atoms along the vibration at 192i cm⁻¹ would lower the space group to P4."]}, "run_times": {"this_property": ["r²SCAN+U+rVV10 finite-difference Γ-point phonons with their ground state (42 atoms, 54 k-points, spin-polarised): 35 min on 16 vCPUs (Intel Xeon).", "r²SCAN+U+rVV10 single point with Berry-phase polarisation, 42 runs (42 atoms, 96 k-points, spin-polarised): 21 s to 1.8 min each on 16 vCPUs, summing to 35 min.", "HSE06 single point (42 atoms, 16 k-points, spin-polarised): 2.2 min on 16 vCPUs (AMD EPYC).", "HSE06 DFPT permittivity and Born charges with their ground state (42 atoms, 16 k-points, further k-points of its own for the field's response, spin-polarised): 7.6 min on 32 vCPUs (Intel Xeon).", "Together these used 23 vCPU-hours."]}}